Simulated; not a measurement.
{"step": "MoF* + H* → Mo* + HF*", "face": "Mo(110)", "about": "Part of a network of reactions for the thermal atomic layer deposition of Mo on itself. The slab was cut from the crystal at rev-vdW-DF2's lattice (a = 3.149 Å), and is 6.7 Å thick, with its lowest 50% of atoms held. In rev-vdW-DF2's tests of this slab with Cl, CO and an adatom, a finer k-mesh than the energies' moved an energy of adsorption by up to 0.03 eV (1.5%), a wider cell (where the site was the same) by 0.02 eV (0.8%), and more held layers by 0.02 eV (0.9%), where the percentages are of those energies' mean size. ", "method": "Plane-wave PAW DFT in our DFT code. rev-vdW-DF2 made the structures and vibrations, from starts that learned potentials proposed, and r²SCAN+rVV10, optB88-vdW and RPBE are single points on those structures. optB88-vdW is close kin to rev-vdW-DF2, so their agreement shows little, and RPBE has no dispersion, so it binds large fragments too weakly. A star marks what is adsorbed. Each fragment is alone in its cell on a clean face, where a film that grows is crowded and rough. Energies are electronic, with no zero-point energy unless they say so. The slab is Mo64, with its lowest 32 atoms held, in a cell of 1.12 nm² by 27.5 Å, with a dipole correction. Its k-mesh is 2×2 shifted for structures and 3×3 for energies, which are extrapolated from a Gaussian smearing of 0.2 eV. Each energy had a search for lower electronic states. rev-vdW-DF2's also tested for a magnet, and the other methods have spin only where it found one. Wavenumbers are with the slab held still, so by the reduced mass the stretch of a bond to one of its atoms is too low, by up to about half where that atom is much the lighter. Reactants and products are each at their lowest found, and apart, from runs that aren't among those timed here. Atoms count as bonded within 1.22 times the sum of their covalent radii plus 0.1 Å, and hollows of different stacking aren't told apart.", "search": "The learned potential PET-MAD began 36 scans and 80 guesses with the bonds half made, and refined the lowest. Another learned potential climbed from 32 copies of the lowest tops. DFT tried 1 of the lowest paths, and a lower one may exist. Moves between sites and conformers are taken to be faster than the step. One calculator jumped between all these structures, which is the likely cause of any warning on its trajectory's energy.", "known_errors": ["Against 15 barriers of small molecules on Ru, Rh, Ir and NiAl, derived from measurements (three are those of functionals that match molecular beams, one of them RPBE), the mean absolute error was 0.41 eV (46% of the mean size) in rev-vdW-DF2, 0.50 (55%) in r²SCAN+rVV10, 0.35 (39%) in optB88-vdW and 0.16 (18%) in RPBE. On average rev-vdW-DF2 put the 7 from the gas 0.56 eV (77%) too low, the 5 splittings on the surface 0.29 eV (31%) too low and the 3 recombinations 0.28 eV (22%) too high. In rev-vdW-DF2, 29 differences between them of over 0.2 eV (0.87 on average) were 58% off, and 86% had the right sign. So rev-vdW-DF2 missed our pass mark (0.2 eV and 25%, with differences under 50% off and 85% right in sign). RPBE met it. Trends between faces are barely tested. No measured case had a halogen, a precursor or a large ligand, or was on Mo or a silicide.", "In all 26 whole reactions that were checked against tabulated enthalpies (of metal halides, carbonyls and RuO₄), all four methods put the way from the gaseous precursor to the film too far uphill, by a mean 1.6 to 1.9 eV a molecule (47% to 57% of the mean size). Their spread doesn't show this error, and how it's shared among the steps is unknown.", "A random 162 steps were searched again on PET-MAD alone, about three times as hard and from another seed. In rev-vdW-DF2 its top was over 0.1 eV lower (about 14% of a typical barrier) in 24, and that much higher in 11. Only 10 of the lower ones were converged saddles that lead to the products, and those were at most 0.5 eV lower.", "As a test of the program alone, VASP made r²SCAN+rVV10 single points on the same structures for 1099 steps of smaller fragments without spin. Its barriers differed from our DFT code's by a mean 0.004 eV (0.6% of their mean size), and by at most 0.03."], "outcome": "The top is a saddle that was converged on DFT's forces, with a negative curvature along its mode. DFT relaxations from its two sides gave the structures before and after it. Those could stop at 0.05 eV/Å, so either may be a shelf and no true minimum. It's the highest point of a path of several stages, not all of which DFT followed.", "top_above_the_reactants_eV": {"rev-vdW-DF2": 1.85, "r²SCAN+rVV10": 2.04, "optB88-vdW": 1.87, "RPBE": 1.79, "range": "0.25 eV, 13% of their mean size (0.19 eV without RPBE)"}, "reaction_energy_eV": {"rev-vdW-DF2": 1.84, "r²SCAN+rVV10": 2.0, "optB88-vdW": 1.87, "RPBE": 1.87, "range": "0.16 eV, 8% of their mean size (0.16 eV without RPBE)", "signs": "agree"}, "rates": {"about": "By transition-state theory, at kT/h over the highest in free energy of the top and the two sides, with no tunnelling, diffusion or count of equivalent paths. Where two fragments meet, a constant is per site, and is to be multiplied by both coverages. The adsorbate's atoms vibrate harmonically on a rigid slab, with imaginary modes and those under 50 cm⁻¹ raised to that, which understates the entropy of what is loosely bound.", "°C": [200, 300, 400], "forward": {"rev-vdW-DF2_zero_point_change_to_the_top_eV": 0.04, "rev-vdW-DF2_prefactor_over_the_top_at_300_°C_per_s": "2.5e+13", "log10_rate_constant_per_s": {"rev-vdW-DF2": [-6.8, -3.2, -0.6], "r²SCAN+rVV10": [-8.8, -4.8, -2.0], "optB88-vdW": [-7.0, -3.3, -0.8], "RPBE": [-6.4, -2.7, -0.2], "range": [2.4, 2.1, 1.8], "range_without_RPBE": [2.0, 1.6, 1.4]}}, "backward": {"rev-vdW-DF2_zero_point_change_to_the_top_eV": 0.0, "rev-vdW-DF2_prefactor_over_the_top_at_300_°C_per_s": "2.7e+12", "log10_rate_constant_per_s": {"rev-vdW-DF2": [12.4, 12.4, 12.4], "r²SCAN+rVV10": [12.0, 12.1, 12.2], "optB88-vdW": [12.4, 12.4, 12.4], "RPBE": [13.0, 13.1, 13.0], "range": [1.0, 1.0, 0.8], "range_without_RPBE": [0.4, 0.3, 0.2]}}}, "in_rev-vdW-DF2": {"apart": {"MoF*": "Mo to 4 Mo", "H*": "H to 3 Mo", "Mo*": "Mo to 4 Mo", "HF*": "F to 1 Mo"}, "along_the_path": {"before": {"eV_against_the_top_on_the_structures_mesh": -0.24, "parting_Mo1–F2_Å": 2.39, "forming_F2–H3_Å": 0.98, "bonded": "Mo to 4 Mo"}, "top": {"eV_against_the_top_on_the_structures_mesh": 0.0, "parting_Mo1–F2_Å": 3.46, "forming_F2–H3_Å": 0.97, "bonded": "Mo to 4 Mo"}, "after": {"eV_against_the_top_on_the_structures_mesh": -0.09, "parting_Mo1–F2_Å": 3.64, "forming_F2–H3_Å": 1.0, "bonded": "Mo to 4 Mo; F to 1 Mo"}}, "at_the_top": {"bonds_to_the_slab_Å": {"Mo1–Mo(s)": [2.39, 2.39, 2.79, 2.84]}, "own_bonds_Å": {"F2–H3": 0.97}, "bader_charge_e": -0.21, "bader_charges_e": {"Mo1": -0.05, "F2": -0.75, "H3": 0.59}, "work_function_eV": {"clean": 4.84, "with_it": 4.8}, "d_band_centre_of_the_bonded_atoms_when_clean_eV": -0.21, "largest_move_of_a_slab_atom_Å": 0.09, "wavenumbers_cm-1": "68i 52 59 97 132 228 248 514 3157", "structure_Å": "Mo1 0.00 0.00 1.81; F2 0.52 -3.23 2.95; H3 1.03 -2.84 2.22; Mo(s) 0.90 1.32 0.03; Mo(s) 1.81 -1.27 0.09; Mo(s) -1.84 1.31 0.09; Mo(s) -0.94 -1.27 0.02"}}, "notes": ["In RPBE the top lies below the reactants or the products, so the barrier is only the rise to the higher of those."], "run_times": ["a search for a fragment's poses with the learned potential PET-MAD (66 atoms): 68 s on 16 vCPUs (AMD EPYC).", "a search for a step's saddles with the learned potential PET-MAD (67 atoms): 1,318 s on 16 vCPUs (AMD EPYC).", "rev-vdW-DF2 search for a saddle and its ends in our DFT code, with the learned potential PET-MAD choosing the steps (67 atoms): 2,923 s on 16 vCPUs (AMD EPYC).", "rev-vdW-DF2 relaxation of a slab in our DFT code (64 atoms): 29 s on 16 vCPUs (AMD EPYC).", "rev-vdW-DF2 single point on a slab in our DFT code, with a search for lower electronic states, 3 runs (64 to 67 atoms): 26 to 284 s each on 16 vCPUs (AMD EPYC).", "r²SCAN+rVV10 single point on a slab in our DFT code, with a search for lower electronic states, 2 runs (64 to 67 atoms): 130 to 139 s each on 16 vCPUs (AMD EPYC).", "optB88-vdW single point on a slab in our DFT code, with a search for lower electronic states, 2 runs (64 to 67 atoms): 53 to 62 s each on 16 vCPUs (AMD EPYC).", "RPBE single point on a slab in our DFT code, with a search for lower electronic states, 2 runs (64 to 67 atoms): 35 to 46 s each on 16 vCPUs (AMD EPYC).", "searches for saddles and their ends with a learned potential, and not DFT (67 atoms): 30 s on one shared H100.", "rev-vdW-DF2 force constants of an adsorbate by finite differences in our DFT code (67 atoms): 268 s on 16 vCPUs (AMD EPYC)."]}